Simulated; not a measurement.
{"formula": "FeF2", "space_group": "P4_2/mnm", "property": "relaxed structure and ground state", "method": {"name": "r²SCAN0", "program": "dft", "in_general": "The crystal is relaxed with density functional theory in a plane-wave PAW code, using r²SCAN0, a hybrid of r²SCAN with a quarter of exact exchange, with spin. DFT starts from a learned potential's guess (PET-MAD or PET-OMat) where that lies near the starting structure, and from the starting structure too where the guess goes far. A few collinear magnetic orders are tried wherever a moment survives, and the relaxation keeps the starting symmetry unless such an order lowers it. All this is at 0 K, for perfectly ordered crystals, without zero-point energy, spin–orbit coupling, a Hubbard U or long-range dispersion forces. Here r²SCAN relaxes each crystal first and searches its magnetic orders. r²SCAN0 then relaxes it again on a coarser k-mesh, and its energy is corrected to the usual mesh by the change that r²SCAN shows between the two. In HSE06, where we tested it, that leaves an error of about 2 meV per atom in an insulator, and up to 20 in a metal. Where both functionals give a crystal no moments and a gap of over 0.15 eV, and r²SCAN shows that the coarser mesh displaces its structure, that is corrected in the same way."}, "values": {"volume_Å3_per_atom": 11.98, "density_g_per_cm3": 4.34, "formation_energy_eV_per_atom": -2.905, "band_gap_eV": 4.69, "least_direct_gap_eV": 4.9, "magnetic_order": "antiferromagnetic", "net_spin_moment_μB_per_formula_unit": 0.0, "largest_atomic_spin_moment_μB": 3.48}, "structure": {"cell": {"a": 4.67, "c": 3.295}, "sites": [["Fe", "2a", 0, 0, 0], ["F", "4f", 0.3005, 0.3005, 0]], "relaxed_in": "r²SCAN0", "starting_structure": "a measured one from the Crystallography Open Database", "before_relaxation": {"space_group": "P4_2/mnm", "cell": {"a": 4.695, "c": 3.31}, "sites": [["Fe", "2a", 0, 0, 0], ["F", "4f", 0.301, 0.301, 0]]}}, "measured": ["Measured at an unlisted temperature: a = 4.695 Å and c = 3.310 Å (Baur and Khan, Acta Crystallographica B, 1971; COD 9007536). The relaxed volume is 1.5% smaller. In the measured cell, the relaxed fractional coordinates put every atom within 0.01 Å of its measured place."], "notes_on_the_results": {"notes": ["Relaxed FeF₂: space group P4_2/mnm, 6 atoms in the primitive cell, 11.98 Å³ per atom, 4.34 g/cm³", "Neighbours: Fe has 6 F (2 at 1.98 and 4 at 2.11 Å) [FeF₆ octahedron, angles 77 to 103°]. F has 3 Fe (1 at 1.98 and 2 at 2.11 Å). The shortest Fe–Fe distance is 3.29 Å.", "Formation energy: −2.905 eV per atom, from ferromagnetic bcc Fe (space group Im-3m) and F₂ molecules.", "Magnetism: antiferromagnetic, with no net moment. Spins are parallel out to 3.29 Å, and opposed in all of the Fe–Fe pairs at 3.69 Å and in none at 4.67 Å. The spins form alternating (100) layers, 2.3 Å apart. The moments within atomic spheres, whose radii are about 0.4 of each atom's shortest bond and so grow with it, are Fe ±3.48 μB. r²SCAN searched the magnetic orders from nine collinear starts, and its best with opposed spins was then relaxed in r²SCAN0, as were parallel spins. In r²SCAN0 it lies 16.7 meV per Fe below them. In r²SCAN itself, the best order with opposed spins lies 34 meV per Fe below parallel spins.", "r²SCAN had relaxed the crystal to 12.01 Å³ per atom.", "Band gap (r²SCAN0): 4.69 eV, indirect, from A to Γ. The least direct gap is 4.90 eV, at Γ. On this structure r²SCAN's gap is 1.24 eV, and direct, at A."]}, "run_times": {"this_calculation": ["r²SCAN single point, 20 runs: from 1 s (6 atoms, 72 k-points, light settings) to 72 s (24 atoms, 32 k-points, spin-polarised, light settings) on 4 vCPUs, summing to 4.3 min.", "r²SCAN relaxation (6 atoms, 175 k-points, spin-polarised, 6 steps): 20 s on 4 vCPUs (Intel Xeon).", "r²SCAN relaxation (6 atoms, 504 k-points, spin-polarised, 6 steps): 23 s on 16 vCPUs (Intel Xeon).", "r²SCAN0 single point, 4 runs (6 atoms, 64 k-points, spin-polarised): 10 to 17 s each on 16 vCPUs, summing to 54 s.", "PBEsol+U single point, 4 runs (6 atoms, 54 k-points, spin-polarised): 2 to 4 s each on 4 vCPUs, summing to 11 s.", "PBEsol+U search for the lowest filling of the orbitals, 2 runs (6 atoms, 54 k-points, spin-polarised, light settings): 5 to 7 s each on 4 vCPUs (AMD EPYC).", "r²SCAN0 relaxation, 2 runs (6 atoms, 64 k-points, spin-polarised, 4 steps): 62 to 88 s each on 16 vCPUs.", "r²SCAN single point with band energies, 2 runs (6 atoms, 504 k-points, spin-polarised): 18 s (bands at 25 k-points) and 22 s (bands at 156 k-points) on 4 vCPUs (AMD EPYC).", "r²SCAN0 single point with band energies (6 atoms, 175 k-points, bands at 1 k-point, spin-polarised): 28 s on 16 vCPUs (AMD EPYC).", "Together these used 91 vCPU-minutes."]}}